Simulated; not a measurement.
{"formula": "Sr5Au2Ga", "space_group": "I4/mcm", "property": "Bader charges", "method": {"name": "r²SCAN, with Bader's analysis of the density", "program": "our DFT code", "known_error": "In our tests on over 100 crystals, our DFT code's and VASP's mean charges of an element differed by 0.01 e in the median, and by about 0.3 e at most, in perchlorates, where our DFT code's match a calculation with all the electrons."}, "notes": ["A Bader charge is not an oxidation state: in a salt it's usually smaller, and in an alloy it also counts how the atoms share the space.", "Our own script averages the atoms' charges, and gives any maximum of the density on a bond between two like atoms of a non-metal or metalloid to those atoms.", "The values leave out spin–orbit coupling."], "caution": "Some of these results are doubtful; see the notes after them.", "structure": {"cell": {"a": 8.389, "c": 15.484}, "sites": [["Sr", "4c", 0, 0, 0], ["Sr", "16l", 0.1718, 0.6718, 0.1419], ["Au", "8h", 0.3764, 0.8764, 0], ["Ga", "4a", 0, 0, 0.25]], "relaxed_in": "r²SCAN", "starting_structure": "a calculated one from the Alexandria database"}, "values": {"mean_charges_e": null}, "ground_state": {"method": "r²SCAN", "program": "our DFT code", "energy_above_hull_meV_per_atom": 12, "magnetic_order": "ferromagnetic", "kind_of_order_is_decided_in_this_method": false}, "notes_on_the_results": {"notes": ["A run for this analysis departs from the ground state's: a moment differs by 0.25 μB. So one of the two isn't converged, or they are in different states. For that reason its figures, which follow, don't count as the crystal's values.", "Bader charges, in e, as each element's mean: Sr +1.20, Au −1.71 and Ga −2.54.", "The density has maxima away from the nuclei, whose 0.05 electrons per formula unit belong to no atom.", "The atoms' regions have mean volumes, in Å³, of: Sr 24.7, Au 42.1 and Ga 63.4.", "The remaining notes are on the crystal's structure and ground state.", "The magnetic order is undecided, since a rougher run with opposed spins, which are slight within the atomic spheres, ended near or below parallel spins and wasn't followed up. DFT often gives a metal weak moments that the real one lacks, so this one's may not be real."]}, "run_times": {"this_property": ["Our DFT code, r²SCAN single point with Bader charges, 2 runs (16 atoms, 200 k-points, spin-polarised): 76 to 79 s each on 16 vCPUs (AMD EPYC)."]}}